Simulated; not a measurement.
{"formula": "CuInSeS", "space_group": "Cc", "property": "Seebeck coefficient against doping and temperature", "of": {"carriers": "holes"}, "method": {"name": "Boltzmann equation at a constant relaxation time, on r²SCAN's bands with spin–orbit coupling", "program": "The DFT code and BoltzTraP2 26.3.1", "known_error": "In our tests on 18 doped crystals with gaps under 1 eV in r²SCAN, it missed 76 measured coefficients by 24 μV/K in the median, and nine in ten by under 100."}, "notes": ["BoltzTraP2 interpolated the bands from 490 k-points that symmetry leaves distinct, and misses further points near the edges by about 2 meV.", "The undoped values hang on the gap, and the coefficient above all on the assumption that electrons and holes have the same relaxation time. At 300 K they hold only for a perfect crystal, since a real one's defects can outnumber so few carriers.", "Each mass is that of one parabolic band with as many holes and the same conductivity or Seebeck coefficient. Those are of the holes alone, and count the undoped crystal's own among them.", "The values without an axis are for grains of all orientations side by side. In so low a symmetry the axes are the conductivity's principal ones, which are found anew at each doping and temperature.", "While one sign of carrier conducts, the coefficient depends on how the relaxation time changes with energy, and not on its length. The second set of values has scattering in proportion to the density of states, which in doped crystals missed measurements by more, nearly always falling short, and sometimes had the wrong sign.", "Doping only moves the Fermi level in the static crystal's bands, which is crude at 10²¹ per cm³. Phonon drag and polarons are left out, and whether the crystal can be so doped or so heated isn't calculated.", "The remaining notes are on the crystal's structure and ground state.", "r²SCAN puts Cu's and Ag's filled d levels too high, so such a compound's gap is typically 0.6 to 1.1 eV too narrow, and can close."], "caution": "Some of these results are doubtful; see the notes after them.", "values": {"net_doping_per_cm3": [1e+18, 1e+19, 1e+20, 1e+21], "seebeck_coefficient_microvolt_per_K": {"300 K": [549, 381, 207, 76], "600 K": [-110, 320, 302, 132], "900 K": [-95, 1, 318, 170]}, "seebeck_coefficient_with_scattering_by_density_of_states_microvolt_per_K": {"300 K": [-271, 247, 121, 43], "600 K": [-179, -277, 20, 77], "900 K": [-106, -139, -219, 64]}, "seebeck_coefficient_by_axis_microvolt_per_K": {"best conducting": {"300 K": [530, 354, 185, 70], "600 K": [-94, 333, 286, 126], "900 K": [-94, 15, 314, 167]}, "second": {"300 K": [565, 401, 218, 77], "600 K": [-117, 316, 307, 132], "900 K": [-99, -7, 317, 168]}, "third": {"300 K": [573, 420, 234, 82], "600 K": [-120, 305, 320, 140], "900 K": [-90, -7, 324, 176]}}, "conductivity_over_relaxation_time_1e18_per_ohm_m_s": {"300 K": [0.031, 0.3, 2.8, 27], "600 K": [0.34, 0.35, 2.7, 25], "900 K": [1.4, 1.1, 2.6, 23]}, "conductivity_over_relaxation_time_by_axis_1e18_per_ohm_m_s": {"best conducting": {"300 K": [0.046, 0.45, 3.9, 30], "600 K": [0.37, 0.42, 3.3, 28], "900 K": [1.5, 1.2, 3.0, 25]}, "second": {"300 K": [0.026, 0.26, 2.6, 27], "600 K": [0.35, 0.34, 2.6, 25], "900 K": [1.4, 1.1, 2.5, 22]}, "third": {"300 K": [0.019, 0.19, 2.0, 24], "600 K": [0.32, 0.29, 2.2, 23], "900 K": [1.3, 1.1, 2.3, 21]}}, "undoped_seebeck_coefficient_microvolt_per_K": {"300 K": -318, "600 K": -148, "900 K": -102}, "undoped_seebeck_coefficient_with_scattering_by_density_of_states_microvolt_per_K": {"300 K": -357, "600 K": -157, "900 K": -102}, "undoped_seebeck_coefficient_by_axis_microvolt_per_K": {"best conducting": {"300 K": -289, "600 K": -141, "900 K": -102}, "second": {"300 K": -332, "600 K": -153, "900 K": -106}, "third": {"300 K": -337, "600 K": -151, "900 K": -97}}, "undoped_conductivity_over_relaxation_time_1e18_per_ohm_m_s": {"300 K": 0.016, "600 K": 0.42, "900 K": 1.5}, "undoped_conductivity_over_relaxation_time_by_axis_1e18_per_ohm_m_s": {"best conducting": {"300 K": 0.017, "600 K": 0.44, "900 K": 1.5}, "second": {"300 K": 0.016, "600 K": 0.42, "900 K": 1.5}, "third": {"300 K": 0.015, "600 K": 0.4, "900 K": 1.4}}, "undoped_carriers_of_each_sign_per_cm3": {"300 K": 4.2e+16, "600 K": 1.5e+18, "900 K": 6.7e+18}, "fermi_level_below_the_valence_band_top_eV": {"300 K": [-0.1, -0.04, 0.03, 0.16], "600 K": [-0.23, -0.15, -0.02, 0.14], "900 K": [-0.31, -0.26, -0.1, 0.11]}, "conductivity_mass_in_electron_masses": {"300 K": [0.94, 0.95, 0.99, 1.1], "600 K": [1.0, 1.0, 1.1, 1.1], "900 K": [1.1, 1.1, 1.2, 1.2]}, "seebeck_mass_in_electron_masses": {"300 K": [1.9, 1.9, 2.2, 2.6], "600 K": [2.4, 2.4, 2.4, 2.6], "900 K": [2.5, 2.5, 2.5, 2.5]}, "highest_power_factor_over_relaxation_time_1e10_W_per_m_K2_s": {"300 K": 17, "600 K": 44, "900 K": 66}, "doping_at_that_power_factor_per_cm3": {"300 K": 5e+20, "600 K": 9e+20, "900 K": 1e+21}, "seebeck_coefficient_at_that_power_factor_microvolt_per_K": {"300 K": 108, "600 K": 140, "900 K": 170}, "gap_of_these_bands_eV": 0.24}, "structure": {"cell": {"a": 8.006, "b": 8.007, "c": 6.958, "beta": 125.06}, "sites": [["Cu", "4a", 0, 0.1088, 0], ["In", "4a", 0.0193, 0.3709, 0.4992], ["Se", "4a", 0.3713, 0.1419, 0.2489], ["S", "4a", 0.401, 0.3873, 0.7497]], "relaxed_in": "r²SCAN", "starting_structure": "a calculated one from the Open Quantum Materials Database"}, "ground_state": {"method": "r²SCAN", "program": "dft", "energy_above_hull_meV_per_atom": 2, "magnetic_order": "none"}, "notes_on_the_results": {"notes": ["The undoped crystal's own electrons and holes change the coefficient by 10 μV/K or more up to 10¹⁸ per cm³ at 300 K, up to 10¹⁹ at 600 K and up to 10²⁰ at 900 K, and the second set's often at heavier doping and lower temperature too. Those values, of which some even have their sign reversed, hang on the gap, and on giving electrons and holes the same relaxation time. r²SCAN usually makes a gap too narrow. HSE06 gives these bands a gap of 1.00 eV.", "The bands have a gap of 0.24 eV, against a gap of 0.25 eV without spin–orbit coupling.", "Within 0.3 eV of their top, the valence bands have maxima at Γ (one valley), at Γ (one valley, 0.03 eV lower) and at Γ (one valley, 0.09 eV lower).", "The highest power factor is sought among the dopings of 10¹⁷ to 10²¹ per cm³ that give the coefficient the carriers' own sign, and leave the Fermi level within 0.5 eV of the gap. At 900 K it is still rising at one of those limits."]}, "run_times": {"this_property": ["r²SCAN+SOC single point with band energies, 4 runs (8 atoms, 5×5×5 k-mesh): from 23 s (bands at 42 k-points) to 83 s (bands at 210 k-points) on 16 vCPUs (Intel Xeon), summing to 3.6 min.", "BoltzTraP2, band interpolation and Boltzmann transport (8 atoms, 12 bands, 490 irreducible k-points): 23 s on 4 vCPUs (AMD EPYC).", "BoltzTraP2, band interpolation and search for valleys (8 atoms, 12 bands, 490 irreducible k-points): 20 s on 4 vCPUs (AMD EPYC).", "Together these used 61 vCPU-minutes."]}}